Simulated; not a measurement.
{"material": "amorphous SiO₂/largely crystalline HfO₂ with an oxide layer of Sc", "family": "dipole layers between amorphous silica and largely crystalline hafnia", "design": {"dopant": "Sc", "codopant": null, "share": 50}, "added_cations_1e14_per_cm2": {"Sc": 7.26}, "method": "Learned potentials made this structure. NEP89 quenched the two films, and PET-MAD relaxed them, and then, with every mass set to 25 u, melted the middle of the stack at 5000 K, held it at 3200 K for 4.5 ps, cooled it to 1400 K in 9 ps and then to 100 K, and relaxed it. r²SCAN at 500 eV (PAW, Γ point, dipole correction) then relaxed it for up to 12 steps, towards 0.12 eV/Å. Atoms tagged 0 stayed where the potentials put them, and those tagged 2 moved as one body. The undoped stacks' and crystalline oxides' values were calculated beforehand in the DFT code, with the same PAW files. A threshold shift is the vacuum step of a blank, which is the same stack with a layer of HfO₂, less this stack's.", "check_against_measurements": "This method missed its check: for six elements, differences between mean shifts were 0.32 V off, where 0.25 was allowed and predicting no change gives 0.44. That supports a large change's direction, and not its size. The other quantities are unchecked. Measured with Sc alone, in other stacks: −0.05 V for a whole film of its oxide, with fixed charge taken out (Adachi et al., ECS Transactions 11(4), 157, 2007).", "limits": "There is no silicon channel, gate metal or fixed charge, and the layer was put at the interface by hand. The potentials have no explicit long-range electrostatics. PET-MAD's energies favour large dipoles more than r²SCAN's do, so it probably exaggerates differences between layers. The slab's free faces can set its gap. The melt's height is fixed by an assumed volume for each oxide, which the added thickness mostly repeats.", "note": "This is one small glass. Its step scatters from glass to glass by 0.6 to 1.2 V, depending on the layer, so only the mean of many is a prediction. A state's shares are as the DFT code divides it among the atoms, and another division would give other shares.", "zero_of_the_shifts": "The blank only adds HfO₂ to HfO₂, which should shift nothing, yet its vacuum step lies 0.26 ± 0.05 V from that of the stack with no layer, for an unknown cause. So the zero of these shifts is unsure by about that much, and those from the blank were mostly more negative than the measured ones. This layer's mean shift is negative from the blank and positive from the stack with no layer, so the calculation doesn't show which way it moves a threshold.", "threshold_shift_of_all_cells_V": {"mean": -0.062, "standard_error": 0.065, "cells": 127, "mean_from_the_stack_with_no_layer": 0.209}, "r2SCAN": {"vacuum_step_hafnia_less_silica_eV": -1.289, "slab_gap_eV": 3.75, "highest_filled_state_shares": {"O": 0.95, "Si": 0.03, "Hf": 0.0, "Sc": 0.01}, "lowest_empty_state_shares": {"O": 0.28, "Si": 0.0, "Hf": 0.12, "Sc": 0.6}, "threshold_shift_V": -0.388, "largest_force_left_eV_per_angstrom": 0.075, "dopants": {"Sc": {"effective_coordination_number": 4.75, "oxygen_bond_angstrom": 2.084, "share_of_its_oxygens_on_Si": 0.48, "share_of_its_oxygens_on_Hf": 0.64}}, "Si_O_Si_bridges": 39, "oxygens_on_one_Si": 18, "O_O_bonds": 0}, "structure_from_the_learned_potentials": {"cell_angstrom": [10.5, 10.5, 29.0], "elements": "O O O O Si O O Si Si Si O O Si O O O O Si Si O O O O O Si Si O Si O O O O O Si Si Si O Si Si Si Si O O O O O O Si O O O O O O O O O O Si Si Si O O Si O O Si O O O Si O O O Hf O O Hf O O O Hf O O Hf O Hf Hf O O O O Hf Hf Hf O O O Hf Hf O O O O O O O Hf Hf Hf Hf O O Hf Hf O O O O Hf O O Hf Hf O Hf O Hf O O O Hf O O O O O O Hf O O O O O O O O Sc O Sc Sc O O Sc Sc O O Sc Sc O Sc O O O", "tags": "01001011111001110110111010011010100000000111001001101010000100000110111021211212122221222112111221122222221111111222111112112112121212122222121111111111111111111111", "positions_angstrom": [[6.782, 2.084, 7.636], [9.834, 8.25, 10.641], [2.41, 1.189, 8.433], [6.141, 0.869, 5.396], [3.195, 8.899, 13.361], [6.708, 7.78, 6.664], [6.064, 7.59, 13.079], [10.324, 2.007, 11.173], [10.129, 5.037, 9.955], [6.101, 8.929, 13.94], [0.794, 5.782, 10.908], [4.824, 8.987, 5.517], [7.979, 6.825, 7.082], [3.746, 0.819, 10.68], [4.721, 5.988, 10.123], [2.524, 5.259, 12.754], [10.348, 5.186, 8.318], [2.37, 0.603, 9.917], [8.516, 7.46, 10.037], [9.706, 1.882, 8.038], [1.26, 1.392, 10.743], [7.271, 9.729, 17.572], [8.773, 5.831, 10.332], [5.014, 4.557, 7.833], [4.827, 2.051, 10.682], [10.426, 5.354, 6.702], [1.465, 5.712, 6.25], [0.964, 5.722, 12.558], [2.015, 9.465, 9.62], [2.702, 5.34, 8.528], [10.135, 3.506, 10.555], [10.083, 3.88, 6.146], [10.178, 1.726, 12.776], [9.359, 0.531, 8.873], [7.016, 2.098, 6.023], [4.957, 0.007, 6.124], [5.346, 5.989, 5.574], [6.513, 0.741, 8.493], [1.21, 9.049, 8.156], [5.143, 7.518, 6.184], [9.977, 2.309, 6.492], [7.068, 7.919, 10.521], [8.628, 1.342, 15.882], [0.683, 7.255, 13.046], [9.336, 6.486, 6.207], [7.905, 10.429, 8.511], [4.61, 9.633, 13.748], [2.366, 6.455, 7.401], [0.948, 1.643, 6.157], [2.541, 2.549, 13.29], [6.07, 1.342, 9.914], [7.331, 5.355, 7.272], [1.977, 9.92, 12.781], [8.602, 1.874, 5.683], [4.198, 3.404, 10.001], [1.222, 7.476, 7.946], [6.362, 3.542, 5.623], [3.753, 7.246, 7.047], [2.174, 0.802, 6.837], [5.655, 2.756, 13.691], [5.979, 4.816, 6.552], [10.334, 9.829, 8.432], [5.356, 10.391, 7.722], [4.13, 4.898, 9.149], [1.809, 9.721, 6.809], [2.53, 8.332, 14.727], [3.02, 4.031, 13.665], [3.577, 0.885, 6.016], [9.294, 0.988, 10.421], [4.654, 4.077, 13.798], [7.476, 8.437, 16.545], [8.545, 7.534, 8.402], [7.54, 5.631, 21.778], [2.255, 4.214, 19.837], [2.288, 6.75, 22.074], [2.374, 6.972, 19.989], [0.452, 1.318, 17.91], [9.29, 1.499, 22.075], [9.372, 9.48, 18.963], [7.538, 8.158, 21.585], [4.039, 6.789, 18.055], [4.038, 4.167, 23.174], [4.03, 2.91, 21.591], [5.788, 8.123, 23.537], [2.288, 1.502, 22.075], [10.451, 10.362, 14.844], [5.79, 6.749, 22.069], [4.037, 9.416, 23.172], [2.291, 5.316, 23.604], [9.001, 4.212, 16.134], [2.234, 9.451, 19.474], [0.535, 8.157, 21.588], [7.592, 8.326, 19.496], [2.317, 0.356, 17.874], [3.926, 3.057, 19.486], [5.792, 5.315, 23.598], [0.536, 2.908, 21.593], [8.047, 4.717, 18.711], [5.716, 0.423, 18.324], [5.789, 1.499, 22.074], [9.289, 2.872, 23.546], [2.286, 8.124, 23.543], [5.788, 0.063, 23.601], [2.29, 0.065, 23.602], [4.038, 0.384, 21.782], [7.538, 2.907, 21.59], [0.952, 9.384, 17.147], [0.328, 4.558, 15.424], [7.461, 3.033, 19.513], [9.682, 10.481, 17.04], [4.046, 8.322, 19.426], [4.146, 9.7, 17.856], [2.318, 1.638, 19.766], [0.538, 9.412, 23.173], [7.539, 9.412, 23.171], [9.289, 0.062, 23.602], [5.638, 4.218, 19.585], [3.761, 4.269, 17.752], [5.925, 6.986, 19.855], [7.371, 3.06, 16.007], [9.203, 7.068, 19.922], [7.539, 0.382, 21.784], [2.257, 5.599, 18.44], [5.733, 5.589, 18.145], [9.288, 8.12, 23.54], [0.519, 8.355, 19.436], [6.192, 4.576, 16.523], [7.54, 4.165, 23.17], [5.724, 1.683, 19.966], [9.288, 5.314, 23.6], [7.413, 7.166, 17.632], [0.539, 4.164, 23.177], [2.416, 4.216, 15.224], [5.788, 2.875, 23.542], [0.625, 6.855, 18.188], [0.539, 0.381, 21.783], [0.541, 5.629, 21.784], [2.287, 2.874, 23.547], [9.291, 6.748, 22.071], [4.03, 8.159, 21.588], [9.231, 2.124, 19.907], [4.038, 5.633, 21.783], [6.988, 2.045, 17.786], [2.404, 1.256, 15.912], [7.278, 10.021, 13.7], [3.341, 8.012, 11.988], [7.279, 2.862, 13.921], [1.517, 0.982, 13.975], [0.125, 6.388, 15.792], [3.721, 2.785, 16.159], [8.715, 0.8, 13.97], [5.346, 2.077, 15.18], [9.0, 8.627, 16.087], [5.328, 7.42, 11.294], [9.432, 5.763, 17.767], [0.627, 4.355, 17.741], [5.862, 9.502, 19.75], [1.12, 8.363, 11.429], [0.644, 8.299, 15.216], [0.105, 4.682, 13.449], [0.605, 2.797, 19.372], [5.357, 2.183, 12.214], [4.092, 1.717, 17.886], [6.279, 8.401, 15.51]]}, "structure_after_r2SCAN": {"cell_angstrom": [10.5, 10.5, 29.0], "elements": "O O O O Si O O Si Si Si O O Si O O O O Si Si O O O O O Si Si O Si O O O O O Si Si Si O Si Si Si Si O O O O O O Si O O O O O O O O O O Si Si Si O O Si O O Si O O O Si O O O Hf O O Hf O O O Hf O O Hf O Hf Hf O O O O Hf Hf Hf O O O Hf Hf O O O O O O O Hf Hf Hf Hf O O Hf Hf O O O O Hf O O Hf Hf O Hf O Hf O O O Hf O O O O O O Hf O O O O O O O O Sc O Sc Sc O O Sc Sc O O Sc Sc O Sc O O O", "tags": "01001011111001110110111010011010100000000111001001101010000100000110111021211212122221222112111221122222221111111222111112112112121212122222121111111111111111111111", "positions_angstrom": [[6.782, 2.084, 7.636], [9.707, 8.325, 10.646], [2.41, 1.189, 8.433], [6.141, 0.869, 5.396], [3.091, 8.984, 13.235], [6.708, 7.78, 6.664], [5.971, 7.664, 12.968], [10.29, 2.076, 11.117], [10.068, 5.098, 9.931], [5.981, 9.039, 13.77], [0.733, 5.893, 10.826], [4.824, 8.987, 5.517], [7.979, 6.825, 7.082], [3.715, 0.795, 10.658], [4.714, 5.982, 10.123], [2.468, 5.336, 12.631], [10.348, 5.186, 8.318], [2.331, 0.609, 9.912], [8.431, 7.498, 10.028], [9.706, 1.882, 8.038], [1.215, 1.438, 10.684], [7.135, 9.84, 17.359], [8.707, 5.873, 10.328], [5.014, 4.557, 7.833], [4.774, 2.042, 10.628], [10.426, 5.354, 6.702], [1.465, 5.712, 6.25], [0.908, 5.803, 12.468], [1.997, 9.471, 9.61], [2.702, 5.34, 8.528], [10.096, 3.567, 10.514], [10.083, 3.88, 6.146], [10.13, 1.84, 12.72], [9.359, 0.531, 8.873], [7.016, 2.098, 6.023], [4.957, 0.007, 6.124], [5.346, 5.989, 5.574], [6.513, 0.741, 8.493], [1.21, 9.049, 8.156], [5.143, 7.518, 6.184], [9.977, 2.309, 6.492], [6.967, 7.984, 10.423], [8.522, 1.459, 15.687], [0.626, 7.324, 12.981], [9.336, 6.486, 6.207], [7.905, 10.429, 8.511], [4.505, 9.747, 13.542], [2.366, 6.455, 7.401], [0.948, 1.643, 6.157], [2.417, 2.599, 13.048], [6.042, 1.338, 9.902], [7.331, 5.355, 7.272], [1.856, 9.976, 12.639], [8.602, 1.874, 5.683], [4.151, 3.396, 9.961], [1.222, 7.476, 7.946], [6.362, 3.542, 5.623], [3.753, 7.246, 7.047], [2.174, 0.802, 6.837], [5.557, 2.769, 13.606], [5.979, 4.816, 6.552], [10.334, 9.829, 8.432], [5.356, 10.391, 7.722], [4.13, 4.898, 9.149], [1.809, 9.721, 6.809], [2.448, 8.479, 14.629], [2.88, 4.054, 13.503], [3.577, 0.885, 6.016], [9.265, 1.018, 10.413], [4.5, 4.042, 13.772], [7.326, 8.543, 16.343], [8.545, 7.534, 8.402], [7.341, 5.772, 21.539], [2.059, 4.349, 19.615], [2.09, 6.891, 21.836], [2.185, 7.11, 19.749], [0.281, 1.431, 17.681], [9.092, 1.639, 21.837], [9.198, 9.615, 18.779], [7.339, 8.298, 21.347], [3.84, 6.911, 17.817], [3.84, 4.307, 22.936], [3.831, 3.05, 21.352], [5.59, 8.263, 23.298], [2.089, 1.642, 21.837], [10.316, 10.429, 14.677], [5.592, 6.889, 21.83], [3.839, 9.556, 22.933], [2.092, 5.457, 23.365], [8.819, 4.397, 15.932], [2.066, 9.586, 19.266], [0.337, 8.297, 21.349], [7.411, 8.447, 19.273], [2.16, 0.485, 17.674], [3.737, 3.188, 19.262], [5.593, 5.455, 23.359], [0.338, 3.048, 21.354], [7.859, 4.82, 18.465], [5.548, 0.539, 18.092], [5.591, 1.64, 21.835], [9.091, 3.012, 23.307], [2.087, 8.264, 23.305], [5.59, 0.204, 23.362], [2.091, 0.206, 23.363], [3.839, 0.525, 21.543], [7.339, 3.047, 21.351], [0.788, 9.475, 16.986], [0.188, 4.624, 15.281], [7.269, 3.157, 19.294], [9.526, 10.579, 16.856], [3.865, 8.445, 19.185], [3.97, 9.823, 17.63], [2.131, 1.77, 19.528], [0.34, 9.553, 22.934], [7.341, 9.552, 22.932], [9.091, 0.202, 23.364], [5.448, 4.345, 19.354], [3.567, 4.393, 17.535], [5.729, 7.112, 19.614], [7.262, 3.162, 15.844], [9.004, 7.196, 19.693], [7.341, 0.523, 21.545], [2.06, 5.722, 18.218], [5.526, 5.701, 17.91], [9.089, 8.261, 23.302], [0.355, 8.484, 19.207], [5.965, 4.592, 16.341], [7.342, 4.306, 22.932], [5.534, 1.81, 19.734], [9.089, 5.455, 23.361], [7.233, 7.264, 17.408], [0.341, 4.304, 22.938], [2.246, 4.224, 15.043], [5.589, 3.015, 23.303], [0.414, 6.957, 17.994], [0.341, 0.521, 21.544], [0.342, 5.77, 21.545], [2.089, 3.014, 23.309], [9.092, 6.889, 21.832], [3.832, 8.3, 21.349], [9.04, 2.253, 19.675], [3.839, 5.774, 21.544], [6.859, 2.123, 17.588], [2.28, 1.384, 15.715], [7.162, 10.115, 13.516], [3.232, 8.053, 11.897], [7.169, 2.973, 13.782], [1.405, 1.063, 13.846], [0.07, 6.465, 15.608], [3.659, 2.924, 15.967], [8.621, 0.863, 13.801], [5.289, 2.051, 15.071], [8.858, 8.691, 15.903], [5.228, 7.5, 11.202], [9.226, 5.9, 17.529], [0.447, 4.455, 17.514], [5.684, 9.634, 19.517], [1.019, 8.424, 11.361], [0.536, 8.382, 15.064], [0.026, 4.748, 13.297], [0.41, 2.922, 19.137], [5.266, 2.191, 12.154], [3.932, 1.842, 17.682], [6.104, 8.544, 15.342]]}, "run_times": ["melt and quench of 2 cells with the learned potential PET-MAD, 64 runs (164 atoms): 3,988 to 5,623 s each on 4 vCPUs (AMD EPYC).", "r²SCAN relaxation, 127 runs (164 atoms): 100 to 1,087 s each on 16 vCPUs (AMD EPYC, Intel Xeon).", "HSE06 single point, 4 runs (164 atoms): 388 to 533 s each on 16 vCPUs (AMD EPYC)."]}